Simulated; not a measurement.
{"formula": "Y2CoSi2", "space_group": "C2/m", "property": "orbital make-up of the electronic states", "method": {"name": "r²SCAN, with Löwdin's projections of the states", "program": "our DFT code", "known_error": "In our tests on 61 crystals, our DFT code and VASP agreed within 0.05 eV on a centre and 1 point on a share nine times in ten, but another choice of orbitals often changes a share by 10 to 60% of itself, and typically moves a centre by 0.1 eV, or by 0.3 for an early metal's d and 0.7 for a metal's p."}, "notes": ["Our DFT code projects the states on free atoms' orbitals, made orthogonal by Löwdin's method, and our own script averages over energy, so counts and shares are approximate.", "A shell's centre is the mean energy of the middle 80% of its filled states, over all its element's atoms, and its marks are the means around their 10% and 90% points. Its count includes its share of the bonds, so a formally empty shell has one too.", "Energies are from the Fermi level, and states are counted down to −12 eV, or −17 for Y 4d and Si 3p. A shell may have gaps between its marks, so its centre is a mean and needn't be a level. Weight in a distant band can pull a mark far out, and the centre too.", "Densities of states are of both spins, and are converged to about 5%, except beside narrow peaks and in dips. Those at the Fermi level are averaged over about 0.1 eV, so beside a steep edge they take in its tail.", "The rest of the states lies in shells that aren't named, such as most elements' outer s, or in no orbital, as between the atoms. Most metals' empty p shells aren't projected on, so their neighbours' counts and shares take in part of that weight.", "The d shell of Y is wide enough to take in part of the neighbours' states, so its weight in the filled states and at the Fermi level can be too high.", "The remaining notes are on the crystal's structure and ground state.", "r²SCAN puts the magnetic metals Cr, Fe and Co too low in energy beside many of their compounds, so one that has been made can seem unstable, most of all where that element is among its competing phases.", "r²SCAN can give a metal moments that are too large, or that the real one lacks, and can choose the wrong order."], "values": {"filled_shells": {"Y 4d": {"electrons_per_atom": 2.2, "centre_eV": -2.2, "lower_mark_eV": -6.8, "upper_mark_eV": -0.3}, "Co 3d": {"electrons_per_atom": 7.9, "centre_eV": -1.81, "lower_mark_eV": -3.3, "upper_mark_eV": -0.6}, "Si 3p": {"electrons_per_atom": 3.0, "centre_eV": -2.75, "lower_mark_eV": -5.1, "upper_mark_eV": -0.9}}, "states_at_the_fermi_level_per_eV_per_atom": 0.53, "mean_states_per_eV_per_atom_in_ranges_from_the_fermi_level": {"−1.5 to 0 eV": 0.86, "−0.3 to 0 eV": 0.71, "0 to 0.3 eV": 0.36, "0 to 1.5 eV": 0.52}, "shares_at_the_fermi_level_percent": {"Y 4d": 47, "Co 3d": 29, "Si 3p": 16, "the rest": 8}, "states_at_the_fermi_level_per_eV_per_atom_of_its_element": {"Y 4d": 0.61, "Co 3d": 0.76, "Si 3p": 0.21}}, "structure": {"cell": {"a": 10.43, "b": 4.149, "c": 9.994, "beta": 119.15}, "sites": [["Y", "4i", 0.001, 0, 0.328], ["Y", "4i", 0.1878, 0, 0.1027], ["Co", "4i", 0.2721, 0, 0.6259], ["Si", "4i", 0.3448, 0, 0.4349], ["Si", "4i", 0.4988, 0, 0.1263]], "relaxed_in": "r²SCAN", "starting_structure": "a calculated one from the Materials Project"}, "ground_state": {"method": "r²SCAN", "program": "our DFT code", "energy_above_hull_meV_per_atom": 18, "magnetic_order": "ferromagnetic"}, "notes_on_the_results": {"notes": ["Within 1.5 eV of the Fermi level the density of states, per eV and atom and averaged over about 0.1 eV, is highest (1.22) at −0.95 eV. Within 1.5 eV of the Fermi level it is lowest (0.30) at +0.25 eV."]}, "run_times": {"this_property": ["Our DFT code, r²SCAN single point with density of states (10 atoms, 10×10×10 k-mesh, 17×17×17 k-mesh for the density of states, spin-polarised): 3.0 min on 16 vCPUs (AMD EPYC)."]}}